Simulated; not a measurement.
{"formula": "Ni4GeSi3", "space_group": "Pm", "property": "surface energy and work function", "of": {"face": "(1 0 0)", "terminations": ["Si, with 2 Ni at 0.97 Å beneath it as cut", "Ge, with Ni at 0.92 Å beneath it as cut"]}, "method": {"name": "r²SCAN on a slab", "program": "dft", "known_error": "In our r²SCAN tests, work functions were 0.2 eV too low on average and up to 0.7 (37 faces of 16 crystals), and five elements' mean surface energies within 21% of measurement; compounds' are untested."}, "notes": ["The slab has no spin, so any moment that Ni would take up at the face is left out.", "The surface stress is rough: in our test on one face of a metal, it went from 0.8 to 1.9 N/m with the mesh and the thickness.", "The slab's two sides differ, so its energy and stress are their means, and any pair of numbers is in the order of the terminations.", "The slab is bare and stoichiometric. A learned potential (PET-OMat) chose its cut and starting positions, from which r²SCAN relaxed it, with its middle held. A reconstruction may have been missed, and no other thickness was tried."], "values": {"mean_surface_energy_J_per_m2": 2.1, "work_function_eV": [4.93, 4.81], "mean_tensile_surface_stress_averaged_over_directions_N_per_m": 2.5, "outer_atoms_move_out_from_slab_middle_A": [{"Si": -0.17}, {"Ge": 0.01}]}, "structure": {"cell": {"a": 5.172, "b": 3.357, "c": 5.644, "beta": 90.07}, "sites": [["Ni", "1a", 0, 0, 0], ["Ni", "1a", 0.4943, 0, 0.8825], ["Ni", "1b", 0.0183, 0.5, 0.3692], ["Ni", "1b", 0.5029, 0.5, 0.4931], ["Ge", "1a", 0.8227, 0, 0.6017], ["Si", "1a", 0.3247, 0, 0.2672], ["Si", "1b", 0.1895, 0.5, 0.7735], ["Si", "1b", 0.6863, 0.5, 0.1059]], "relaxed_in": "r²SCAN", "starting_structure": "a calculated one from the Open Quantum Materials Database", "slab": {"atoms": 24, "thickness_A": 15.5, "surface_cell": {"a": 3.36, "b": 5.64, "gamma": 90.0}}}, "ground_state": {"method": "r²SCAN", "program": "dft", "energy_above_hull_meV_per_atom": 23, "magnetic_order": "none"}, "notes_on_the_results": {"notes": ["The cut breaks 15.8 Ni–Ge (2.32 to 2.43 Å), 15.8 Ni–Si (2.27 to 2.41 Å) and 10.6 Ni–Ni (2.70 to 2.76 Å) bonds per nm², for the two new faces together.", "Another cut of this face gives 2.07 J/m², as the mean of its two sides."]}, "run_times": {"this_property": ["The learned potential PET-OMat, first guess at the structure, which DFT may not use (8 atoms): 11 s on 4 vCPUs (AMD EPYC).", "The learned potential PET-OMat, screening and relaxations of candidate slabs, 4 runs (at most 112 atoms): from 65 s (1 face) to 5.0 min (14 faces) on 16 vCPUs, summing to 8.6 min.", "r²SCAN relaxation in a fixed cell, 5 runs (cell with vacuum): from 34 s (24 atoms, 55 k-points, 4 steps) to 2.6 min (48 atoms, 42 k-points, 5 steps) on 16 vCPUs (AMD EPYC), summing to 7.5 min.", "r²SCAN single point, 10 runs: from 22 s (8 atoms, 2,312 k-points) to 4.2 min (48 atoms, 99 k-points, cell with vacuum) on 16 vCPUs (AMD EPYC), summing to 14 min.", "Together these used 8.0 vCPU-hours.", "These runs were for 5 cuts of its faces together."]}}